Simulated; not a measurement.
{"material": "amorphous Sn₇₅Ga₁₇In₈ oxide", "family": "amorphous oxide semiconductors", "design": {"base": "Sn", "second": "Ga", "second_percent": 17, "third": "In", "third_percent": 8, "fourth": null, "fourth_percent": 0}, "nominal_atomic_percent": {"Ga": 5.91, "In": 2.78, "O": 65.22, "Sn": 26.09}, "method": "One cell of this glass, which learned potentials quenched from the melt and DFT then relaxed. One cell's values scatter about the glass's. Springs kept the hot anions from pairing. So fast a quench leaves more disorder than a real glass has, and the composition may really crystallise or unmix. VASP then calculated the cells in r²SCAN+rVV10 at one k-point, without spin. A cell counts as relaxed if no force is over 0.15 eV/Å. A learned potential proposes how the ions follow a strain or a field, and directions in which it slides are pinned. That can leave one cell's modulus a fifth too high. The moduli are Voigt's averages, an upper bound. Neighbours are counted within 1.32 times the cation's usual distance to its three nearest anions, and their means are over the cations. The mean bond length averages each kind of bond's median. The formation energy is from the elements' crystals and molecules, whose runs had their own cutoff and k-meshes, with no correction. The electrons' responses are plain r²SCAN's. ε∞ is from our DFT code, by perturbation theory on a 3×3×3 mesh, with the cells as VASP had relaxed them. The ions' part of κ is VASP's, with Born charges from a finite field at one k-point. The spectrum is VASP's, of independent electrons on a 3×3×3 mesh, with the empty bands raised by HSE06's shift. Tauc's line is fitted where α is 30,000 to 200,000 per cm, and no gap is given where it ends well below the cells' lowest transitions. The index is at 633 nm, from our DFT code's ε∞, with that spectrum's dispersion.", "check_against_measurements": {"summary": "Against measurements on dense films and bulk glasses of oxides and oxynitrides, this method's mean error, and its root-mean-square error in a change, were: density 1% low and 5% (45 cases); Young's modulus 18% low and 21% (29 cases); index 1% high and 3% (34 cases); dielectric constant κ 3% low and 37% (76 cases); Tauc gap 13% low and 23% (31 cases, and 1 with no value). Over amorphous materials of all sorts, they were 1% high and 2% for 50 bond lengths, and 1% high and 13% for 53 coordination numbers. No formation energy or thermal conductivity was compared. Those cases had ε∞ from VASP's finite field at one k-point, so the index and κ with our DFT code's ε∞ haven't been compared with measurements.", "properties": {"density": {"bar": "met", "least_change_taken_as_resolved": "12%"}, "Young's modulus": {"bar": "missed, with an error in a change of 21% (23% among films), against a bar of 11% and 64% for predicting no change", "least_change_taken_as_resolved": "26%"}, "refractive index": {"bar": "missed, with an error in a change of 4.1% among films, against a bar of 3.5% and 19% for predicting no change", "least_change_taken_as_resolved": "7%"}, "dielectric constant κ": {"bar": "missed, with an error in a change of 37% (45% among films), against a bar of 15% and 90% for predicting no change", "least_change_taken_as_resolved": "57%"}, "mean bond length": {"bar": "missed, with an error in a change of 2.7% among films, against a bar of 2% and 22% for predicting no change", "least_change_taken_as_resolved": "4%"}, "mean coordination number": {"bar": "missed, with an error in a change of 13% (15% among films), against a bar of 10% and 69% for predicting no change", "least_change_taken_as_resolved": "17%"}}}, "atoms_in_the_cell": {"Ga": 6, "In": 2, "O": 64, "Sn": 26}, "density_g_per_cm3": 6.484, "youngs_modulus_gpa": 147.409, "mean_coordination": 5.706, "mean_bond_length_angstrom": 2.052, "formation_energy_ev_per_atom": -1.801, "static_dielectric_constant": 13.775, "refractive_index": 2.13, "tauc_gap_ev": 2.219, "bulk_modulus_gpa": 131.078, "shear_modulus_gpa": 56.153, "electronic_dielectric_constant": 4.286, "hse06_gap_between_levels_at_gamma_ev": 2.071, "failures": [], "structure_from_the_learned_potential": {"cubic_cell_side_angstrom": 10.697, "positions_angstrom": {"Ga": [[10.26, 5.154, 1.349], [6.859, 6.37, 6.858], [4.863, 2.663, 10.567], [1.346, 10.348, 6.549], [8.188, 6.235, 3.826], [2.944, 9.774, 3.75]], "In": [[0.156, 1.631, 8.758], [1.722, 2.818, 2.799]], "O": [[0.137, 8.801, 6.734], [8.994, 8.887, 1.85], [7.845, 5.48, 5.448], [2.582, 6.675, 6.204], [2.735, 4.042, 6.128], [7.605, 2.832, 1.891], [5.978, 9.32, 2.004], [4.591, 1.493, 6.472], [6.143, 0.571, 3.851], [8.663, 5.263, 2.382], [3.137, 10.361, 1.994], [2.398, 4.8, 2.858], [10.226, 9.994, 4.399], [8.056, 5.261, 7.961], [5.602, 0.778, 9.77], [6.557, 3.333, 10.21], [5.048, 1.587, 1.407], [0.164, 6.096, 7.678], [1.719, 8.298, 3.874], [2.114, 0.232, 4.921], [0.921, 2.555, 4.85], [5.649, 10.14, 7.406], [3.947, 6.652, 3.523], [0.093, 10.529, 9.949], [5.635, 5.829, 0.477], [10.519, 7.751, 9.845], [0.841, 3.556, 8.199], [3.575, 3.877, 0.606], [6.656, 6.763, 2.997], [3.366, 6.94, 0.897], [5.806, 4.567, 7.096], [10.613, 3.483, 1.962], [10.559, 0.739, 6.894], [2.512, 7.658, 9.373], [5.243, 8.808, 10.087], [9.267, 2.239, 10.094], [5.687, 7.086, 8.278], [0.596, 1.044, 2.089], [7.325, 8.997, 4.441], [1.045, 5.244, 10.616], [3.231, 10.57, 10.11], [8.957, 5.172, 10.65], [8.178, 0.347, 0.903], [8.081, 10.327, 9.065], [8.846, 1.184, 3.375], [8.288, 0.176, 5.943], [2.632, 9.394, 7.441], [3.667, 2.385, 3.748], [6.714, 2.675, 5.03], [5.37, 6.772, 5.776], [9.507, 7.474, 4.322], [5.683, 4.286, 2.561], [7.234, 2.043, 7.59], [1.442, 2.12, 10.416], [9.485, 3.184, 6.124], [0.435, 6.672, 2.067], [3.819, 2.537, 9.053], [8.009, 7.826, 9.809], [4.403, 9.339, 4.66], [0.431, 5.422, 4.788], [0.973, 9.025, 1.223], [7.894, 8.003, 7.092], [2.227, 1.24, 7.413], [3.51, 5.346, 8.751]], "Sn": [[7.22, 4.658, 1.044], [9.015, 8.931, 5.694], [4.82, 10.319, 0.753], [2.06, 6.326, 4.174], [9.227, 9.363, 10.526], [3.954, 0.539, 8.267], [10.627, 8.527, 2.971], [1.438, 7.222, 0.332], [1.526, 7.675, 7.639], [7.565, 3.75, 6.518], [4.102, 5.433, 6.778], [2.88, 2.049, 5.589], [0.527, 4.331, 6.387], [6.391, 0.788, 5.948], [5.53, 7.897, 4.076], [9.289, 6.322, 9.049], [1.621, 0.191, 0.587], [9.861, 1.334, 5.113], [4.137, 5.367, 1.939], [7.596, 10.196, 2.8], [9.403, 1.942, 1.524], [2.292, 3.844, 9.668], [6.684, 8.876, 8.6], [5.794, 2.404, 3.151], [7.462, 1.57, 9.537], [4.471, 6.911, 9.852]]}}, "structure_relaxed_by_dft": {"cubic_cell_side_angstrom": 10.681, "positions_angstrom": {"Ga": [[10.262, 5.143, 1.351], [6.848, 6.356, 6.849], [4.864, 2.668, 10.546], [1.341, 10.338, 6.533], [8.185, 6.234, 3.819], [2.954, 9.768, 3.749]], "In": [[0.162, 1.63, 8.742], [1.726, 2.798, 2.786]], "O": [[0.131, 8.788, 6.737], [8.988, 8.874, 1.847], [7.833, 5.468, 5.438], [2.557, 6.659, 6.182], [2.731, 4.045, 6.101], [7.594, 2.828, 1.884], [5.954, 9.299, 2.009], [4.579, 1.489, 6.468], [6.136, 0.563, 3.844], [8.66, 5.257, 2.377], [3.137, 10.354, 1.989], [2.403, 4.775, 2.863], [10.232, 9.992, 4.409], [8.037, 5.236, 7.957], [5.598, 0.766, 9.754], [6.563, 3.334, 10.189], [5.046, 1.582, 1.407], [0.16, 6.092, 7.663], [1.718, 8.301, 3.885], [2.112, 0.247, 4.909], [0.912, 2.56, 4.844], [5.634, 10.113, 7.397], [3.927, 6.663, 3.512], [0.096, 10.51, 9.929], [5.628, 5.82, 0.464], [10.499, 7.741, 9.845], [0.843, 3.556, 8.184], [3.573, 3.885, 0.604], [6.642, 6.75, 2.987], [3.359, 6.937, 0.904], [5.779, 4.538, 7.062], [10.602, 3.468, 1.974], [10.521, 0.734, 6.89], [2.507, 7.648, 9.359], [5.235, 8.788, 10.085], [9.262, 2.232, 10.083], [5.681, 7.071, 8.267], [0.581, 1.014, 2.091], [7.324, 8.968, 4.438], [1.051, 5.24, 10.607], [3.22, 10.547, 10.088], [8.957, 5.153, 10.621], [8.145, 0.34, 0.889], [8.078, 10.307, 9.04], [8.828, 1.171, 3.364], [8.268, 0.174, 5.929], [2.648, 9.382, 7.421], [3.673, 2.376, 3.739], [6.71, 2.666, 5.02], [5.35, 6.77, 5.766], [9.508, 7.473, 4.32], [5.673, 4.281, 2.559], [7.227, 2.032, 7.577], [1.444, 2.121, 10.423], [9.463, 3.18, 6.115], [0.46, 6.662, 2.097], [3.807, 2.528, 9.035], [7.992, 7.81, 9.808], [4.414, 9.347, 4.677], [0.407, 5.409, 4.764], [0.975, 9.018, 1.225], [7.896, 7.987, 7.095], [2.21, 1.246, 7.409], [3.501, 5.345, 8.726]], "Sn": [[7.216, 4.66, 1.04], [9.009, 8.921, 5.697], [4.813, 10.311, 0.749], [2.029, 6.318, 4.142], [9.215, 9.35, 10.508], [3.939, 0.522, 8.249], [10.618, 8.539, 2.974], [1.437, 7.219, 0.34], [1.531, 7.668, 7.622], [7.546, 3.742, 6.511], [4.09, 5.432, 6.757], [2.879, 2.056, 5.581], [0.518, 4.322, 6.365], [6.372, 0.778, 5.94], [5.517, 7.891, 4.066], [9.272, 6.315, 9.029], [1.619, 0.194, 0.582], [9.839, 1.339, 5.104], [4.135, 5.366, 1.944], [7.581, 10.171, 2.796], [9.39, 1.933, 1.524], [2.29, 3.84, 9.653], [6.673, 8.861, 8.592], [5.791, 2.402, 3.149], [7.456, 1.566, 9.521], [4.461, 6.897, 9.839]]}}, "run_times": ["r²SCAN response to a field in our DFT code, 4 runs (98 to 103 atoms): 29 to 32 s each on one H100."]}